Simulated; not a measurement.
{"formula": "Ba2CaIn2O6", "space_group": "I4/mmm", "property": "band gap", "method": {"name": "HSE06, without phonons or spin–orbit coupling, but for the values that name the coupling", "program": "dft", "known_error": "In our tests on 31 oxides and halides of Zn, Cd, Ga, In, Ge, Sn or Sb, HSE06's gap was nearly always narrower than the measured one, by 0.55 eV on average."}, "notes": ["Coordinates of k are in the reciprocal axes of the conventional cell."], "structure": {"cell": {"a": 4.124, "c": 20.668}, "sites": [["Ba", "4e", 0, 0, 0.1803], ["Ca", "2a", 0, 0, 0], ["In", "4e", 0, 0, 0.4074], ["O", "4e", 0, 0, 0.3054], ["O", "8g", 0, 0.5, 0.0725]], "relaxed_in": "r²SCAN", "starting_structure": "a calculated one from the Open Quantum Materials Database"}, "values": {"band_gap_eV": 2.29, "gap_type": "indirect", "valence_top_at": "zone-boundary point k = (0.5, 0.5, 0)", "conduction_bottom_at": "Γ", "least_direct_gap_eV": 3.1, "least_direct_gap_at": "Γ", "band_gap_with_spin_orbit_eV": 2.29}, "ground_state": {"method": "r²SCAN", "program": "dft", "energy_above_hull_meV_per_atom": 35, "band_gap_eV": 1.52, "magnetic_order": "none"}, "notes_on_the_results": {"notes": ["Spin–orbit coupling doesn't change the gap in r²SCAN on this structure, and so is taken not to change HSE06's."]}, "run_times": {"this_property": ["HSE06 single point with band energies (11 atoms, 64 k-points, bands at 1 k-point): 21 s on 16 vCPUs (AMD EPYC).", "r²SCAN+SOC single point with band energies (11 atoms, 64 k-points, with a search for the band edges over many further k-points): 13 s on 16 vCPUs (AMD EPYC).", "Together these used 9.1 vCPU-minutes.", "Of these, the runs added for a study of the band edges with spin–orbit coupling (methods run: r²SCAN+SOC) used 3.5 vCPU-minutes.", "A calculation may also rest on runs that weren't added for it."]}}